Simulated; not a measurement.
{"formula": "Cs2Ag2PaTe4", "space_group": "C222", "property": "magnetic ground state among collinear orders", "method": {"name": "r²SCAN+rVV10", "program": "dft", "known_error": "On compounds of Ce, Yb and the actinides in our tests, it told rightly whether a magnet has a net moment or is an antiferromagnet in 29 of 41, and gave moments to 30 of 43 that have no magnetic order. Its competing phases and elements may have used any of our builds. Put on one zero, their energies agreed within 0.13 meV per atom in nine of ten, but about one magnetic run in fifty ended in another state."}, "notes": ["The moments are spins alone, and a site's is that within a sphere whose radius is about 0.4 of its atom's shortest bond.", "The values with spin–orbit coupling rest on a further run, with no atom moved and the spins started along c. All the others leave it out.", "Few compounds of Pa have been made, so a missing competing phase is likelier than usual.", "A partly filled 5f shell has several states in r²SCAN, and a calculation can end in one that is up to 0.1 eV per atom above the lowest, with another gap and another ranking of the magnetic orders.", "The moments on protactinium are the spins alone, without the orbital moment, which opposes the spin and is usually as large or larger. The real moments on protactinium, and their order, may be quite different, or they may vanish.", "With moments on an open 5f shell, the gap in r²SCAN+rVV10 was typically one to two thirds of HSE06's in our tests, both without spin–orbit coupling, which may narrow them.", "With spin–orbit coupling a gap in r²SCAN+rVV10 is usually too narrow, so it needn't be nearer the real one than the gap without."], "caution": "Some of these results are doubtful; see the notes after them.", "structure": {"cell": {"a": 6.707, "b": 15.269, "c": 6.711}, "sites": [["Cs", "4k", 0.25, 0.25, 0.258], ["Ag", "2a", 0, 0, 0], ["Ag", "2c", 0.5, 0, 0.5], ["Pa", "2b", 0, 0.5, 0], ["Te", "8l", 0.2439, 0.1066, 0.7447]], "relaxed_in": "r²SCAN+rVV10", "starting_structure": "a calculated one, made by putting other elements into a structure from the Materials Project or the Crystallography Open Database and relaxing it with the learned potential PET-OMat"}, "values": {"magnetic_order": "antiferromagnetic", "kind_of_order_is_decided_in_this_method": false, "net_moment_μB_per_formula_unit": 0.0, "site_moments_μB": {"Pa": [0.87, -0.87]}, "with_spin_orbit": {"sizes_of_spin_moments_μB": {"Pa": 0.8}}, "without_it_on_the_same_k_points": {"sizes_of_spin_moments_μB": {"Pa": 0.87}}, "list_of_orders": [{"order": "the ground state's order (spins opposed in half of the Pa–Pa pairs at 6.71 Å and all at 8.34 Å)", "energy_meV_per_magnetic_atom": -0.4}, {"order": "spins opposed in half of the Pa–Pa pairs at 6.71 Å and half at 8.34 Å", "energy_meV_per_magnetic_atom": -0.2}, {"order": "spins opposed in none of the Pa–Pa pairs at 6.71 Å and all at 8.34 Å", "energy_meV_per_magnetic_atom": -0.2}, {"order": "spins opposed in all of the Pa–Pa pairs at 6.71 Å and half at 8.34 Å", "energy_meV_per_magnetic_atom": -0.1}, {"order": "parallel spins", "energy_meV_per_magnetic_atom": 0}]}, "ground_state": {"method": "r²SCAN+rVV10", "program": "dft", "energy_above_hull_meV_per_atom": 132}, "notes_on_the_results": {"notes": ["By their coarse meshes of k-points, the list's energies can be several meV off.", "The lowest orders that were compared lie within 1 meV per magnetic atom of each other, so in this method the crystal would order only below about 10 K, if at all, unless other pairs of spins couple more strongly.", "The crystal lies 132 meV per atom above another structure of this formula, one from Alexandria in space group C2/m.", "The magnetic order is undecided, since the lowest states are too close to rank with confidence. One of them has a net moment of 1.0 μB per formula unit, and the values are for another. Spins are opposed in half of the Pa–Pa pairs at 6.71 Å and in all at 8.34 Å. With its spins parallel, the net moment is 1.00 μB per formula unit, which counts the spin outside the spheres too.", "This is the lowest state found from seven collinear starts. The list's distances and energies, per Pa, are from rougher runs with fewer k-points, on the structure relaxed from parallel spins. With the full k-points, and relaxed only where that promised a gain, this state lies 0.4 meV per Pa below parallel spins. Relaxing this order promised next to no gain, so its structure is the one to which the parallel start relaxed. The gap depends on the order: in r²SCAN+rVV10 and on the same k-points, another state, with a net moment of 1.0 μB per formula unit, has a gap that is 0.05 eV narrower. The list leaves out further states, from −0.1 up.", "The ground state's band edges weren't searched for again with spin–orbit coupling, so its gap with that may be too wide."]}}